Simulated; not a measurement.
{"formula": "Sr2BiIrO6", "space_group": "R-3", "property": "surface energy and band edges", "of": {"face": "(1 0 -1 1)", "termination": "half a plane of Bi, with O at 0.90 Å beneath it as cut"}, "method": {"name": "r²SCAN on a slab", "program": "dft"}, "notes": ["The cut leaves half of one plane on each side, and a face that ends in a whole plane can have very different values.", "The cut breaks 13.6 Sr–O (2.50 to 3.11 Å) and 10.2 Bi–O (2.30 Å) bonds per nm², for the two new faces together.", "The slab is bare and stoichiometric. A learned potential (PET-OMat) chose its cut and starting positions, from which r²SCAN relaxed it, with its middle held.", "The values leave out spin–orbit coupling.", "The remaining notes are on the crystal's structure and ground state.", "With spin–orbit coupling a gap in r²SCAN is usually too narrow, so it needn't be nearer the real one than the gap without.", "The magnetic orders were compared without spin–orbit coupling, which is strong on Ir, and can change which is lowest.", "r²SCAN can choose the wrong magnetic order, or give one to a crystal that really has none."], "caution": "Some of these results are doubtful; see the notes after them.", "structure": {"cell": {"a": 5.995, "c": 13.779}, "sites": [["Sr", "6c", 0, 0, 0.2599], ["Bi", "3a", 0, 0, 0], ["Ir", "3b", 0, 0, 0.5], ["O", "18f", 0.0343, 0.432, 0.2475]], "relaxed_in": "r²SCAN", "starting_structure": "a calculated one, made by putting other elements into a structure from the Materials Project or the Crystallography Open Database and relaxing it with the learned potential PET-OMat", "slab": {"atoms": 100, "thickness_A": 24.3, "surface_cell": {"a": 6.0, "b": 9.82, "gamma": 90.0}}}, "values": {"surface_energy_J_per_m2": null, "ionisation_energy_eV": null, "electron_affinity_eV": null}, "ground_state": {"method": "r²SCAN", "program": "dft", "energy_above_hull_meV_per_atom": 52, "magnetic_order": "antiferromagnetic"}, "notes_on_the_results": {"notes": ["More than 3.5 Å below the face, neighbouring atoms move 0.5 Å against each other as the slab relaxes, so it may no longer be a piece of this crystal. So its figures are unreliable, and none is given as a value.", "The remaining notes are on the crystal's structure and ground state.", "Without a U, the gap in r²SCAN of a compound with moments on an open d shell can be several times too narrow."], "on_the_method": {"known_error": "None applies, since it gives no value."}}, "run_times": {"this_property": ["The learned potential PET-OMat, first guess at the structure, which DFT may not use (20 atoms): 8 s on 4 vCPUs (Intel Xeon).", "The learned potential PET-OMat, screening and relaxations of candidate slabs, 4 runs: from 2.1 min (at most 96 atoms, 1 face) to 15 min (at most 200 atoms, 7 faces) on 16 vCPUs (Intel Xeon), summing to 24 min.", "r²SCAN relaxation in a fixed cell, 6 runs (spin-polarised, cell with vacuum): from 1.9 min (60 atoms, 12 k-points, 7 steps) to 16 min (120 atoms, 12 k-points, 10 steps) on 16 vCPUs, summing to 41 min.", "r²SCAN single point, 11 runs (spin-polarised): from 17 s (20 atoms, 108 k-points) to 6.3 min (120 atoms, 15 k-points, cell with vacuum) on 16 vCPUs (AMD EPYC), summing to 21 min.", "r²SCAN single point with band energies, 4 runs (spin-polarised): from 8 s (20 atoms, 81 k-points, bands at 1 k-point) to 11 min (120 atoms, 15 k-points, bands at 22 k-points, cell with vacuum) on 16 vCPUs (AMD EPYC), summing to 20 min.", "r²SCAN single point with band energies (20 atoms, 32 k-points, bands at 1 k-point, spin-polarised): 11 s on 4 vCPUs (AMD EPYC).", "HSE06 single point with band energies (20 atoms, 32 k-points, bands at 3 k-points, spin-polarised): 59 s on 16 vCPUs (AMD EPYC).", "HSE06 single point, 2 runs (80 atoms, spin-polarised, cell with vacuum): 7.1 min (4 k-points) and 16 min (6 k-points) on 16 vCPUs (AMD EPYC).", "Together these used 35 vCPU-hours.", "These runs were for 3 cuts of its faces together."]}}